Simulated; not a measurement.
{"formula": "Mg3BiN", "space_group": "Pm-3m", "property": "point defect", "of": {"defect": "interstitial H"}, "method": {"name": "HSE06 supercell at one k-point, with the atoms held where r²SCAN left them after a search in PBEsol, and corrected for its size", "program": "VASP 6.6.1, with our DFT code for the band gap and the permittivities, and pydefect 0.10.1 for the correction", "known_error": "Hydrogen's levels were 0.09 eV from measured ones on average in eight semiconductors."}, "notes": ["Charges from +1 to −1 were calculated, in a supercell of 50 atoms whose images lie 9.8 Å apart. There, at one mean-value k-point, away from Γ, VASP relaxed eleven defect structures with PBEsol, and then, with r²SCAN, the best at each charge that the defect held. A relaxation stops, often at its first step in the second functional, once it is predicted to gain under 4 meV more in the first or 8 meV in the second, and that gain is counted. One that runs out of steps may have up to 50 meV left. The size correction (after Kumagai and Oba) uses a static permittivity of 27.", "Only its likeliest places were calculated, so a lower one may have been missed. Only the nearest neighbours are listed, so longer bonds may be left out.", "A shallow level's depth isn't the hybrid's own, since the model takes its mass and permittivity from the study in r²SCAN.", "The remaining notes are on the crystal's structure and ground state.", "Without spin–orbit coupling, the gap in r²SCAN of a compound of Pb, Bi or Po can be far wider than the real one, as it is in PbTe and Bi₂Te₃.", "With spin–orbit coupling a gap in r²SCAN is usually too narrow, so it needn't be nearer the real one than the gap without."], "structure": {"cell": {"a": 4.396}, "sites": [["Mg", "3c", 0, 0.5, 0.5], ["Bi", "1a", 0, 0, 0], ["N", "1b", 0.5, 0.5, 0.5]], "relaxed_in": "r²SCAN", "starting_structure": "a calculated one from the Open Quantum Materials Database"}, "values": {"host_band_gap_eV": 1.26, "stable_charges": [1, 0], "transition_levels": [{"charges": "+1/0", "above_valence_band_eV": 1.26, "below_conduction_band_eV": 0.0, "kind": "shallow donor"}]}, "ground_state": {"method": "r²SCAN", "program": "our DFT code", "energy_above_hull_meV_per_atom": 0, "magnetic_order": "none"}, "notes_on_the_results": {"notes": ["VASP then ran HSE06 on three of the defect's structures and on the perfect cell, with the atoms held. Those are the states that were stable in r²SCAN or might become so, and the hybrid hasn't tested any other charge. The valence-band top is the perfect cell's highest level, moved by r²SCAN's step from its k-point to the true top, and the gap of 1.3 eV is HSE06's by our DFT code. These values leave out spin–orbit coupling, which narrows the ground state's gap by 0.41 eV.", "As the Fermi level rises through the gap, the defect's charge goes from +1 to 0. (+1/0) is shallow: no deeper state of its electron was found, and a hydrogen-like model with a calculated band mass of 0.23 free-electron masses binds it by under 0.01 eV. No negative state was found to be stable in the gap (though the crossing (+1/−1) lies only 0.09 eV inside the conduction band).", "Counting from the valence-band top, the study from r²SCAN's energies, in the same gap, has (+1/0) shallow, under 0.01 eV from the conduction-band bottom by a hydrogen-like model.", "At a charge of +1, it has 1 N at 1.03 Å."]}, "run_times": {"this_property": ["Our DFT code, r²SCAN single point (5 atoms, 108 k-points): 5 s on 4 vCPUs (AMD EPYC).", "Our DFT code, HSE06 single point with band energies (5 atoms, 256 k-points, bands at 3 k-points): 24 s on 16 vCPUs (Intel Xeon).", "Our DFT code, r²SCAN single point with band energies (5 atoms, 256 k-points, bands at 4 k-points): 8 s on 4 vCPUs (Intel Xeon).", "Our DFT code, r²SCAN DFPT Γ-point phonons, permittivity and Born charges with their ground state (5 atoms, 256 k-points, 2,048-point k-mesh for the density and further k-points of its own for the field's response): 2.0 min on 4 vCPUs (Intel Xeon).", "pydefect, finite-size charge corrections, 13 runs: 2 to 3 s each on 4 vCPUs, summing to 29 s.", "Its runs, timed or not, include those on the perfect crystal, and the semilocal search for the defect's structures."]}}